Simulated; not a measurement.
{"subject": "Segregation of Pd to the coincidence interface of Ru(0001) with O-terminated α-quartz SiO2(0001)", "series": ["Guests at the coincidence interface of Ru(0001) with O-terminated α-quartz SiO2(0001), in which the guest changes", "Pd at the interfaces of Ru (hcp), in which the other material or the faces that meet changes"], "method": "Plane-wave PAW r²SCAN, at a cutoff of 540 eV, with no spin–orbit coupling, zero-point energy or entropy. The periodic cell has 159 sites and one guest for every 0.82 nm² of the interface, 9.8 Å from its images. Its size is fixed, and its second interface, whose atoms are held, is 14.3 Å away across the Ru. The learned potential PET-MAD proposed forms at the interface from 41 starts. r²SCAN relaxed 7 of those forms, mostly the likeliest to be lowest. The perfect crystal, in a cell of 96 sites, was searched likewise. The starts had the guest both on sites and in holes, and an atom that it replaces goes to the perfect crystal. A guest beside a vacancy wasn't tried, and a large one may lie lower there. Nor was it tried on the sites of the SiO2 or inside that, where it may lie lower. Relaxations ran to 0.015 eV/Å, looser than the program's default, on 6 k-points with a Gaussian smearing of 0.25 eV. Each energy is a single point on 31 k-points, at a smearing of 0.15 eV, with a search for lower electronic states, extrapolated to no smearing. In those the program solves a few k-points and interpolates to the rest, which isn't its default, and the search's trials take a coarser mesh. The other cells' meshes are about as dense. The other methods are such single points on r²SCAN's lowest structures, scaled to their own volume of Ru: PBEsol (510 eV, lengths × 0.9954) and RPBE (510 eV, lengths × 1.0116). Neighbours are an element's atoms up to 1.25 times as far as its nearest. A segregation energy is a form's energy less that of the guest's lowest form in the perfect crystal, so a negative one means that the interface binds it. Whether the guest would dissolve or precipitate isn't tested.", "known_errors": "In our tests on 6 cases at interfaces, twice the area moved the lowest segregation energy by 0.04 eV on average (8% of the mean size, and at most 0.11 eV), and the change in the work of separation by 0.07 eV on average (8% of the mean size, and at most 0.18 eV). Harder searches on other potentials found a form over 0.05 eV lower, in the bulk or at the interface, in none of 20 random cases, and on the faces in 4 of 20. None of those tests had a compound wire or SiO2. ", "lab_check": "Too few measurements could be compared to pass or fail our segregation energies at interfaces. Against the only one, a loosely measured enthalpy at Al's interface with Al₂O₃, r²SCAN bound the guest too weakly, by 57% of the measured size.", "clean_interface": {"method": "r²SCAN", "surface_cells_of_wire_and_partner": [13, 4], "angle_between_their_shortest_lattice_vectors_deg": 13.9, "wire_strain_percent": 0, "partner_principal_strains_percent": [-0.9, -0.9], "wire_thickness_A": 14.3, "partner_thickness_A": 11.2, "wire_atoms_in_a_full_layer": 13, "wire_atoms_added_at_the_interface": 0, "wires_outer_layers": [{"atoms": 13, "spacing_from_the_partners_first_layer_A": 1.63}], "pairs_across_the_interface": {"Ru-O": {"shortest_A": 1.97, "within_2.54_A": {"pairs_per_nm2": 19.4, "mean_A": 2.16}}, "Ru-Si": {"shortest_A": 2.73, "within_3.08_A": {"pairs_per_nm2": 4.9, "mean_A": 2.97}}}, "work_of_parting_one_layer_within_the_wire_J_m2": 5.56, "bonds_that_the_partners_bare_face_formed_A": {"O-O": [1.61, 1.61, 1.61, 1.61]}, "found_by": "learned potentials' searches over translations and the number of the wire's atoms, with the lowest forms relaxed in r²SCAN. The orientation and termination were chosen, and the interface was kept sharp."}, "in_the_perfect_crystal": [{"form": "in place of Ru", "r²SCAN": {"site_without_the_guest": {"neighbours": "12 Ru at a mean 2.67 Å", "Voronoi_volume_A3": 13.5}, "guest_to_neighbours_A": {"Ru": [2.67, 2.67, 2.67, 2.67, 2.67, 2.67, 2.72, 2.72, 2.72, 2.72, 2.72, 2.72]}, "guest_Voronoi_volume_A3": 13.9, "largest_move_of_the_host_A": 0.03, "guest_Bader_charge_e": -0.28}}], "at_the_interface": [{"form": "in place of Ru, 0.9 Å from the plane (the roomiest site)", "such_places_per_nm2": 1.21, "r²SCAN": {"site_without_the_guest": {"neighbours": "9 Ru at a mean 2.65 Å and 3 O at a mean 2.99 Å", "Voronoi_volume_A3": 15.0}, "guest_to_neighbours_A": {"Ru": [2.66, 2.7, 2.72, 2.72, 2.72, 2.73, 2.73, 2.73, 2.78], "O": [2.74, 2.96, 3.11, 3.25, 3.39], "Si": [3.55, 3.78, 4.35]}, "guest_Voronoi_volume_A3": 15.6, "largest_move_of_the_host_A": 0.07, "guest_Bader_charge_e": -0.08, "segregation_energy_eV": -0.82}}, {"form": "in place of Ru, 0.8 Å from the plane", "such_places_per_nm2": 1.21, "r²SCAN": {"site_without_the_guest": {"neighbours": "1 O at a mean 2.35 Å and 9 Ru at a mean 2.66 Å", "Voronoi_volume_A3": 14.6}, "guest_to_neighbours_A": {"O": [2.59, 3.01], "Ru": [2.67, 2.69, 2.71, 2.71, 2.73, 2.75, 2.75, 2.76, 2.76], "Si": [3.47, 3.7]}, "guest_Voronoi_volume_A3": 15.6, "largest_move_of_the_host_A": 0.3, "guest_Bader_charge_e": -0.07, "segregation_energy_eV": -0.79}}, {"form": "in place of Ru, 0.8 Å from the plane", "such_places_per_nm2": 1.21, "r²SCAN": {"site_without_the_guest": {"neighbours": "1 O at a mean 2.11 Å and 9 Ru at a mean 2.65 Å", "Voronoi_volume_A3": 14.0}, "guest_to_neighbours_A": {"O": [2.29], "Ru": [2.64, 2.67, 2.68, 2.7, 2.72, 2.74, 2.75, 2.77, 2.81], "Si": [3.0]}, "guest_Voronoi_volume_A3": 15.2, "largest_move_of_the_host_A": 0.29, "guest_Bader_charge_e": -0.07, "segregation_energy_eV": -0.63}}, {"form": "in place of Ru, 0.7 Å from the plane", "such_places_per_nm2": 1.21, "r²SCAN": {"site_without_the_guest": {"neighbours": "2 O at a mean 2.22 Å and 9 Ru at a mean 2.73 Å", "Voronoi_volume_A3": 13.4}, "guest_to_neighbours_A": {"O": [2.38, 2.58], "Ru": [2.65, 2.7, 2.71, 2.72, 2.75, 2.77, 2.79, 2.85, 2.85]}, "guest_Voronoi_volume_A3": 15.1, "largest_move_of_the_host_A": 0.37, "guest_Bader_charge_e": 0.01, "segregation_energy_eV": -0.56}}, {"form": "in place of Ru, 0.8 Å from the plane", "such_places_per_nm2": 1.21, "r²SCAN": {"site_without_the_guest": {"neighbours": "2 O at a mean 2.36 Å and 9 Ru at a mean 2.67 Å", "Voronoi_volume_A3": 13.7}, "guest_to_neighbours_A": {"O": [2.46, 2.5], "Ru": [2.67, 2.7, 2.71, 2.71, 2.72, 2.74, 2.74, 2.75, 2.75]}, "guest_Voronoi_volume_A3": 15.4, "largest_move_of_the_host_A": 0.61, "guest_Bader_charge_e": -0.02, "segregation_energy_eV": -0.54}}, {"form": "in place of Ru, 0.8 Å from the plane", "such_places_per_nm2": 1.21, "r²SCAN": {"site_without_the_guest": {"neighbours": "2 O at a mean 2.10 Å, 9 Ru at a mean 2.71 Å and 1 Si at a mean 2.73 Å", "Voronoi_volume_A3": 12.5}, "guest_to_neighbours_A": {"O": [2.18], "Ru": [2.58, 2.66, 2.68, 2.7, 2.71, 2.74, 2.77, 2.84, 2.85], "Si": [2.82]}, "guest_Voronoi_volume_A3": 14.4, "largest_move_of_the_host_A": 1.07, "guest_Bader_charge_e": -0.06, "segregation_energy_eV": -0.5}}, {"form": "in place of Ru, 0.8 Å from the plane (the tightest site)", "such_places_per_nm2": 1.21, "r²SCAN": {"site_without_the_guest": {"neighbours": "1 O at a mean 1.97 Å and 9 Ru at a mean 2.64 Å", "Voronoi_volume_A3": 12.4}, "guest_to_neighbours_A": {"O": [2.04], "Ru": [2.66, 2.68, 2.69, 2.69, 2.7, 2.7, 2.71, 2.73, 2.75]}, "guest_Voronoi_volume_A3": 13.3, "largest_move_of_the_host_A": 0.23, "guest_Bader_charge_e": 0.06, "segregation_energy_eV": -0.15}}], "lowest_form": {"segregation_energy_eV": {"r²SCAN": -0.82, "PBEsol": -0.76, "RPBE": -0.76}, "agreement": "The methods agree on the sign. In r²SCAN, PBEsol and RPBE the interface binds the guest. They span 0.06 eV, or 7% of the largest."}, "cohesion": {"method": "The cell is parted between its two materials by 13 Å of vacuum, with a dipole correction, and relaxed. The change in the work of separation is the guest's energy on the faces less that in its lowest form at the interface (Rice and Wang's measure), so a positive one strengthens it and a negative one embrittles it. This is ideal brittle parting, with no plasticity, and it matters only as far as the guest gathers there. r²SCAN relaxed 1 of the potential's forms on the faces. The two materials stay joined at the cell's second interface.", "lab_check": "This sort missed its lab check, of the sign of a guest's effect on adhesion. With the guest in the lowest form that counted on either face, r²SCAN (in some cases r²SCAN+rVV10) had the right sign in 12 of 13 cases where it lowers a measured adhesion, and in 6 of 11 where it raises one (3 of 11 before we found values on oxides' faces unsound, and stopped counting them). With the guest kept on the wire's face those were 9 of 13 and 9 of 11. Most of the measurements are loose, and a bare face can be far more reactive than a real one.", "doubts": ["The bare oxygen-rich face is far more reactive than a real one, and the lowest way of pairing its oxygens wasn't searched for.", "Some of these results are doubtful; see the notes after them."], "with_the_guest_on_the_face_of_the_wire": {"form": "in place of Ru, 0.2 Å beyond the outermost plane of the face of Ru", "r²SCAN": {"site_without_the_guest": {"neighbours": "9 Ru at a mean 2.66 Å"}, "guest_to_neighbours_A": {"Ru": [2.73, 2.73, 2.73, 2.74, 2.74, 2.74, 2.74, 2.74, 2.74]}, "largest_move_of_the_host_A": 0.04, "guest_Bader_charge_e": -0.31, "change_in_work_function_eV": 0.0, "segregation_energy_eV": -0.95}, "change_in_work_of_separation_eV_per_guest": {"r²SCAN": -0.13, "PBEsol": -0.15, "RPBE": -0.18}, "at_this_coverage": {"r²SCAN": {"J_m2": -0.03, "percent_of_the_clean_work": -0.6}}, "agreement": "The methods agree on the sign. In r²SCAN, PBEsol and RPBE it lowers the work of this parting, which may not be the easiest. They span 0.05 eV, or 28% of the largest."}, "with_the_guest_on_the_face_of_the_other_material": "No value is given. That parting may be the easier one.", "notes_on_the_results": {"doubts": ["So its faces are metastable, and the value of a guest that disturbs them is unsure by up to about 3.3 eV."]}}, "structure": {"about": "The lowest form at the interface, relaxed in r²SCAN, in Å, from the guest outwards. The interface is normal to z.", "cell": [[9.465, 2.342, 0.0], [-6.761, 7.026, 0.0], [0.334, -0.033, 25.426]], "atoms": "Pd 0.00 0.00 0.00; Ru 0.06 -1.52 -2.18; Ru -2.70 0.06 -0.16; Ru -1.35 0.82 -2.21; Ru 1.30 2.39 -0.02; Ru 1.38 0.85 -2.19; Ru -1.32 2.38 -0.21; Ru -1.37 -2.35 -0.22; Ru 2.73 0.18 -0.09; O -0.21 2.24 1.56; Ru 1.33 -2.44 0.02; O 2.17 1.02 1.73; O -2.54 0.05 1.80; O -0.53 -1.07 3.03; O 2.79 -1.37 1.35; Si -2.07 -1.28 2.58; Ru 2.70 -1.52 -2.12; O -2.33 -2.52 1.55; Si 2.74 -0.22 2.60; Ru -2.68 -1.50 -2.21; Ru 0.03 3.16 -2.18; O 0.45 -3.63 1.68; Ru 0.01 0.05 -4.31; Si -0.70 3.42 2.58; O 1.89 -0.77 3.84; Si 0.36 -1.00 4.37; Ru 1.37 -3.84 -2.18; Ru -4.04 2.31 -0.17; Ru -1.34 -3.87 -2.22; Ru 4.07 0.81 -2.15; Ru 2.71 3.15 -2.16; Ru -4.05 0.82 -2.21; Ru -2.70 3.20 -2.17; Ru 4.17 -2.34 -0.01; O -1.75 2.77 3.61; Ru 1.37 -2.29 -4.31; Ru -1.33 -2.28 -4.32; Ru 2.72 0.05 -4.31; Ru -2.69 0.06 -4.33; Ru 1.37 2.40 -4.31; Ru -1.35 2.40 -4.32; O -2.84 -1.68 3.95; O -4.77 1.30 1.54; O 4.21 0.18 3.11; O 0.51 4.06 3.42; Ru -5.35 0.10 -0.13; O -0.07 0.22 5.35; Ru 5.52 0.07 -0.14; O 1.52 2.24 5.04; O 0.25 -2.36 5.21; Ru 5.40 -1.52 -2.18; Si 1.71 3.72 4.43; Si -3.12 2.67 4.44; O -3.30 1.17 5.02; O 5.47 -2.42 1.63; Si 0.63 1.44 6.14; Ru 4.06 -2.28 -4.31; O -4.34 3.08 3.46; Ru -4.04 2.40 -4.32; Si -5.47 2.32 2.59; Ru 0.02 -1.51 -6.45; Ru -1.34 0.84 -6.45; Ru 1.37 0.84 -6.45; Si 5.15 0.25 4.42; Ru -5.40 0.04 -4.31; Ru 5.42 0.05 -4.32; Ru 6.74 -2.27 -0.19; Ru -2.69 -1.51 -6.44; Si -0.45 -3.27 6.35; Ru 2.72 -1.51 -6.44; Ru 0.01 3.17 -6.44; Ru -6.77 2.43 -0.17; O -0.50 2.38 6.82; O 5.09 -1.21 5.10; O -4.76 -0.98 5.51; Si -3.98 0.27 6.18; O -6.38 1.45 3.60; O 3.66 -3.34 5.69; O 1.57 0.94 7.34; O 3.10 -1.10 6.86; Ru -1.34 -3.85 -6.44; Ru 1.36 -3.85 -6.46; O -1.77 -2.58 6.99; Ru 4.07 0.83 -6.44; Ru -4.05 0.84 -6.46; Ru -2.69 3.18 -6.46; Ru 2.72 3.18 -6.45; O -2.85 -0.22 7.23; Si 4.30 -1.98 6.27; O 0.67 -3.55 7.48; Ru 6.77 -2.29 -4.32; Ru -6.74 2.38 -4.31; Si 2.57 -0.12 8.02; Si -2.16 -1.43 8.05; Ru 5.42 -1.51 -6.46; Ru 0.02 0.05 -8.58; O -5.10 1.13 6.95; Si -0.58 3.48 8.02; O -0.78 -0.97 8.72; Ru -1.34 -2.28 -8.59; Ru -2.69 0.05 -8.58; Ru 1.37 -2.29 -8.60; Ru 2.71 0.05 -8.60; Ru 1.37 2.40 -8.59; Ru -1.33 2.40 -8.60; O 1.80 -0.98 9.15; O 0.89 3.86 8.55; O 5.37 -2.28 7.44; O 3.79 0.69 8.68; Ru 4.07 -2.28 -8.59; Ru -4.06 2.40 -8.61; O -7.74 2.40 5.66; O -1.38 2.98 9.32; O -3.86 2.59 8.74; Si 0.35 -1.02 9.87; O -3.16 -1.94 9.21; Si -5.31 2.22 8.13; Ru 5.43 0.06 -8.58; Ru -5.41 0.06 -8.59; Si 1.82 3.69 9.87; Si -2.83 2.73 9.96; O 0.08 0.26 10.80; Ru -1.34 0.83 -10.70; Ru 1.38 0.83 -10.72; Ru 0.02 -1.51 -10.74; O 1.71 2.29 10.65; Si 4.85 0.71 9.89; O 0.31 -2.32 10.86; Ru -2.68 -1.51 -10.73; Ru 6.77 -2.30 -8.59; Ru -6.75 2.39 -8.60; Ru 2.72 -1.52 -10.75; Ru 0.01 3.17 -10.75; O -6.15 1.62 9.34; O -2.55 1.51 11.03; Ru -1.36 -3.85 -10.72; Ru 4.07 0.85 -10.71; Ru -4.06 0.83 -10.72; Ru 1.36 -3.84 -10.76; Ru -2.70 3.19 -10.74; O -4.65 -0.24 10.70; O 4.51 -0.46 11.00; O 3.36 -3.14 10.99; O -1.22 -4.51 10.96; Ru 5.42 -1.51 -10.70; Ru 0.34 0.06 12.70; Ru -6.74 0.84 -10.75; Ru 1.62 -2.31 12.56; Ru -0.96 -2.30 12.65; Ru -2.36 0.05 12.69; Ru -1.04 2.33 12.68; Ru 1.72 2.33 12.63; Ru 3.12 0.02 12.66; Ru -3.69 2.34 12.65; Ru 4.42 -2.32 12.62; Ru -5.02 0.00 12.63; Ru 5.71 -0.03 12.71; Ru -6.51 2.37 12.65; Ru 7.12 -2.33 12.65"}, "run_times": ["relaxations with the learned potential PET-MAD, which propose the guest's sites, 3 runs (96 to 159 atoms): 105 to 1,324 s each on 16 vCPUs (AMD EPYC, Intel Xeon).", "r²SCAN relaxation, 5 runs (96 to 159 atoms): 108 to 2,380 s each on 8 vCPUs (AMD EPYC, Intel Xeon).", "r²SCAN single point, with a search for lower electronic states, in the DFT code, 2 runs (96 atoms): 428 to 587 s each on 16 vCPUs (AMD EPYC).", "PBEsol stresses of the perfect crystal, for its lattice, in the DFT code (2 atoms): 13 s on 16 vCPUs (AMD EPYC).", "PBEsol single point, with a search for lower electronic states, in the DFT code, 2 runs (96 atoms): 361 to 530 s each on 8 vCPUs (AMD EPYC, Intel Xeon).", "RPBE stresses of the perfect crystal, for its lattice, in the DFT code (2 atoms): 13 s on 16 vCPUs (AMD EPYC).", "RPBE single point, with a search for lower electronic states, in the DFT code, 2 runs (96 atoms): 391 to 551 s each on 8 vCPUs (AMD EPYC, Intel Xeon).", "r²SCAN relaxation, 10 runs (159 atoms): 305 to 1,200 s each on 16 vCPUs (AMD EPYC, Intel Xeon, Intel Xeon 6975P-C).", "r²SCAN single point, with a search for lower electronic states, in the DFT code, 2 runs (159 atoms): 54 to 86 s each on one H200.", "r²SCAN single point, with a search for lower electronic states, in the DFT code, 8 runs (159 atoms): 56 to 89 s each on one H100.", "PBEsol single point, with a search for lower electronic states, in the DFT code, 2 runs (159 atoms): 27 to 41 s each on one H100.", "PBEsol single point, with a search for lower electronic states, in the DFT code, 2 runs (159 atoms): 25 to 33 s each on one H200.", "RPBE single point, with a search for lower electronic states, in the DFT code, 3 runs (159 atoms): 30 to 53 s each on one H100.", "r²SCAN relaxation (159 atoms): 20 s on one H200.", "r²SCAN relaxation, 2 runs (159 atoms): 27 to 28 s each on one H100.", "RPBE single point, with a search for lower electronic states, in the DFT code (159 atoms): 42 s on one H200."]}